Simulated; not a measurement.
{"formula": "Ru4RhAl5", "space_group": "P4/mmm", "property": "electric field gradients and quadrupole couplings", "method": {"name": "r²SCAN", "program": "dft", "known_error": "In our tests on 74 crystals, 83 quadrupole couplings of various elements lay typically 10% from the measured ones, and within 25% four times in five, though small ones can be far off."}, "notes": ["The gradients are for atoms at rest. Vzz is the tensor's principal value of largest size. A coupling is the size of eQVzz/h, for the isotope's tabulated quadrupole moment Q (Stone, IAEA, INDC(NDS)-0833, 2021). A site's number counts its element's sites in the structure's order."], "caution": "Some of these results are doubtful; see the notes after them.", "values": {"sites": {"Ru1": {"Vzz_1e21_V_per_m2": 1.25, "asymmetry": 0.0, "isotope": "101Ru", "quadrupole_coupling_size_MHz": 13.9, "highest_NQR_line_MHz": 4.17}, "Ru2": {"Vzz_1e21_V_per_m2": null}, "Rh": {"Vzz_1e21_V_per_m2": -2.28, "asymmetry": 0.0}, "Al1": {"Vzz_1e21_V_per_m2": 0.02}, "Al2": {"Vzz_1e21_V_per_m2": 0.09, "asymmetry": 0.0, "Vzz_axis": "along c", "isotope": "27Al", "quadrupole_coupling_size_MHz": 0.325, "highest_NQR_line_MHz": 0.098}, "Al3": {"Vzz_1e21_V_per_m2": 0.0}}}, "structure": {"cell": {"a": 2.979, "c": 14.926}, "sites": [["Ru", "2g", 0, 0, 0.2], ["Ru", "2g", 0, 0, 0.4001], ["Rh", "1a", 0, 0, 0], ["Al", "1d", 0.5, 0.5, 0.5], ["Al", "2h", 0.5, 0.5, 0.1024], ["Al", "2h", 0.5, 0.5, 0.3]], "relaxed_in": "r²SCAN", "starting_structure": "a calculated one from the Alexandria database"}, "ground_state": {"method": "r²SCAN", "program": "dft", "energy_above_hull_meV_per_atom": 7, "magnetic_order": "none"}, "notes_on_the_results": {"notes": ["In 10²¹ V/m², Vzz comes out as −0.1 (asymmetry 0.00) at Ru2. That isn't given as a value, since it changes much with the k-points.", "At Al1, a coarser mesh of k-points changes the gradient by 27%.", "By Löwdin's projections, Al1's p orbital along the axis of Vzz holds 0.71 electrons, and the two across it 0.71 each on average; Al2's p orbital along the axis of Vzz holds 0.71 electrons, and the two across it 0.71 each on average. These counts move charge from anions to cations, so they compare only between sites with like neighbours, and to about 0.03 electron. In our tests an imbalance of under 0.2 electron followed the gradient poorly.", "At Al3, Vzz is under 0.005 in size, and is counted as zero.", "At Ru1 and Rh, a coarser mesh of k-points may change the gradient by up to a quarter, or by 0.04 × 10²¹ V/m² where it is small.", "At Al1 the asymmetry comes out as 0.00, with Vzz along c, and 27Al's coupling and highest NQR line as 0.072 and 0.022 MHz. Only Vzz is given as a value, and it shows only that the gradient is near zero, since in a metal so small a one may be mostly the k-mesh's noise."]}, "run_times": {"this_property": ["r²SCAN single point with electric field gradients (10 atoms, 2,888 k-points): 11 s on 16 vCPUs (AMD EPYC).", "r²SCAN single point with electric field gradients (10 atoms, 1,350 k-points): 23 s on 4 vCPUs (AMD EPYC).", "r²SCAN single point (10 atoms, 676 k-points): 16 s on 4 vCPUs (AMD EPYC).", "Together these used 5.5 vCPU-minutes."]}}